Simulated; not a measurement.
{"formula": "Np", "space_group": "Pnma", "property": "optical response and colour of a metal", "method": {"name": "r²SCAN", "program": "dft", "known_error": "In our tests on 21 metals, its reflectance near 633 nm missed the measured one by 4 percentage points in the median, but by 19 to 28 in copper, TiN and AuAl₂, and in an earlier test by 38 in VN."}, "notes": ["The spectrum is that of independent particles, without local fields or spin–orbit coupling. The free electrons' damping isn't calculated, but taken as 0.1 eV. The transitions between bands are smeared by 0.1 eV, and their lifetimes, which would smooth peaks and dips, are left out.", "A reflectance is a flat surface's at normal incidence, and the colour is that of its mirror reflection in daylight. They and ε are means over polarisations. The film is free-standing and has that mean ε, and the sunlight is AM1.5G. The sphere is far smaller than the wavelength, and a value for a range is a mean over photon energy.", "Correlation, which makes the electrons of a narrow f band heavier, is left out, so the real plasma energies are probably lower. r²SCAN misplaces the f levels of Np, so the transitions from or to them are unreliable.", "The lowest plasmon is taken as the first energy at which ε₁ rises through zero with an ε₂ under 2, or under 5 if that zero is sharp. The strongest peak of energy loss can lie far higher. Over 8 eV ε₁ often grazes zero, so the plasmon can be many eV wide, and another zero could have counted. Its energy hasn't been tested against measurement.", "The remaining notes are on the crystal's structure and ground state.", "DFT can miss strong correlation in the 5f bands of neptunium, so the real states at the Fermi level may be quite different."], "caution": "The crystal's structure or ground state is in some doubt; see the notes after the results.", "values": {"unscreened_plasma_energy_of_free_electrons_eV": 2.56, "least_unscreened_plasma_energy_over_polarisations_eV": 2.44, "polarisation_of_plasmon_and_onset": "none, as they are those of the mean ε", "lowest_plasmon_eV": 14.92, "interband_onset_eV": null, "reflectance_percent": {"450 nm": 62, "550 nm": 64, "633 nm": 65, "650 nm": 65}, "permittivity_at_633_nm": {"ε1": 0.48, "ε2": 42}, "interband_ε2": {"0.5 eV": 114, "0.75 eV": 90, "1 eV": 77, "1.25 eV": 66, "1.5 eV": 59, "2 eV": 42, "3 eV": 30, "5 eV": 16}, "colour_CIELAB": {"L*": 84, "a*": 0, "b*": 2, "C*": 2}, "sunlight_absorbed_by_an_opaque_piece_percent": 33, "daylight_through_a_10_nm_film_percent": 10, "width_of_hyperbolic_range_eV": 0.0, "absorption_of_a_small_sphere_in_water_um2_per_um3": {"400 to 700 nm": 7.5, "700 to 1350 nm": 2.3}, "mean_interband_ε2_from_800_to_2500_nm": 78}, "structure": {"cell": {"a": 6.581, "b": 4.632, "c": 4.769}, "sites": [["Np", "4c", 0.0491, 0.25, 0.2234], ["Np", "4c", 0.319, 0.25, 0.8704]], "relaxed_in": "r²SCAN", "starting_structure": "a measured one from the Crystallography Open Database"}, "ground_state": {"method": "r²SCAN", "program": "dft", "energy_above_hull_meV_per_atom": 0, "magnetic_order": "none"}, "notes_on_the_results": {"notes": ["The free electrons' plasma energy is 2.56 eV (2.4 along a, 2.6 along b and 2.7 along c). The mean ε₁ first rises through zero at 0.42 eV, but with an ε₂ of 150 that is too damped to count as a plasmon. The lowest zero that is sharp, or has little loss, is the plasmon at 14.92 eV.", "The mean ε₂ of the transitions between bands is already over 1 at 0.3 eV, the lowest energy that is looked at, so no onset is given. A clear window, in which it stays under 1 just above the plasmon, is looked for only where the plasmon lies under 5 eV.", "At 633 nm, by axis, ε is 5.7 + 42i along a, −6.8 + 41i along b and 2.5 + 43i along c. Depending on the polarisation, it reflects 63% along a, 67% along b and 64% along c, a contrast of 4 points.", "The absorption of a small sphere of it in water has no strong, clear peak between 0.5 and 5 eV, but rises to 34 μm² per μm³ by 5 eV. The sphere's plasmon needs ε₁ near −3.5 and a small ε₂.", "From 1.39 eV to 2.19 eV, ε₁ is negative for one polarisation and positive for another, and that is the widest of several such stretches. But to count as hyperbolic it has to be larger in size than ε₂ in both, and no such range is 0.05 eV wide. Within that stretch it comes nearest at 1.88 eV, where ε is 6.3 + 41i along a, −9.7 + 44i along b and 1.5 + 44i along c.", "The remaining notes are on the crystal's structure and ground state.", "Its volume ends 5% smaller than in the measured structure from which it began, which is beyond the usual error."]}, "run_times": {"this_property": ["r²SCAN single point with independent-particle optics (8 atoms, 420 k-points, 139 empty bands): 32 min on 4 vCPUs (AMD EPYC)."]}}